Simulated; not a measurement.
{"formula": "C16H13ClOS", "space_group": "Cc", "property": "orbital make-up of the electronic states", "method": {"name": "r²SCAN+rVV10, with Löwdin's projections of the states", "program": "our DFT code", "known_error": "In our tests on 61 crystals, our DFT code and VASP agreed within 0.05 eV on a centre and 1 point on a share nine times in ten, but another choice of orbitals often changes a share by 10 to 60% of itself, and typically moves a centre by 0.1 eV, or by 0.3 for an early metal's d and 0.7 for a metal's p."}, "notes": ["Our DFT code projects the states on free atoms' orbitals, made orthogonal by Löwdin's method, and our own script averages over energy, so counts and shares are approximate.", "A shell's centre is the mean energy of the middle 80% of its filled states, over all its element's atoms, and its marks are the means around their 10% and 90% points. Its count includes its share of the bonds, so a formally empty shell has one too.", "Energies are from the valence-band top, and states are counted down to −12 eV. A shell may have gaps between its marks, so its centre is a mean and needn't be a level. Weight in a distant band can pull a mark far out, and the centre too.", "The shares of the highest filled and the lowest empty state are means over any states that are degenerate with them. Those within 0.3 eV can differ, since a flatter band nearby can outweigh that state.", "The rest of the states lies in shells that aren't named, such as most elements' outer s, or in no orbital, as between the atoms."], "caution": "Some of these results are doubtful; see the notes after them.", "structure": {"cell": {"a": 33.157, "b": 6.83, "c": 5.759, "beta": 91.03}, "sites": [["C", "4a", 0, 0.1689, 0], ["C", "4a", 0.0046, 0.3301, 0.5609], ["C", "4a", 0.0374, 0.1888, 0.8995], ["C", "4a", 0.0401, 0.271, 0.6782], ["C", "4a", 0.1224, 0.2272, 0.7474], ["C", "4a", 0.2355, 0.2638, 0.3255], ["C", "4a", 0.2428, 0.1858, 0.5454], ["C", "4a", 0.2667, 0.3271, 0.1864], ["C", "4a", 0.2823, 0.1753, 0.6272], ["C", "4a", 0.3061, 0.3114, 0.2688], ["C", "4a", 0.3143, 0.2377, 0.4909], ["C", "4a", 0.3559, 0.2344, 0.5925], ["C", "4a", 0.3897, 0.2353, 0.4325], ["C", "4a", 0.4271, 0.2804, 0.512], ["C", "4a", 0.4644, 0.2709, 0.3866], ["C", "4a", 0.4675, 0.1915, 0.1621], ["H", "4a", 0.0066, 0.396, 0.3904], ["H", "4a", 0.064, 0.1406, 0.9951], ["H", "4a", 0.119, 0.3121, 0.9063], ["H", "4a", 0.12, 0.0706, 0.7829], ["H", "4a", 0.1516, 0.2592, 0.6731], ["H", "4a", 0.2181, 0.135, 0.6501], ["H", "4a", 0.2602, 0.3875, 0.0162], ["H", "4a", 0.289, 0.1175, 0.7987], ["H", "4a", 0.3303, 0.3581, 0.1577], ["H", "4a", 0.384, 0.1972, 0.2521], ["H", "4a", 0.4298, 0.3252, 0.6931], ["H", "4a", 0.4406, 0.1421, 0.0687], ["H", "4a", 0.4982, 0.3942, 0.6721], ["O", "4a", 0.3607, 0.2318, 0.8053], ["S", "4a", 0.0856, 0.3058, 0.5341], ["Cl", "4a", 0.1862, 0.2819, 0.2184]], "relaxed_in": "r²SCAN+rVV10", "starting_structure": "a measured one from the Crystallography Open Database"}, "values": {"filled_shells": {"C 2p": {"electrons_per_atom": 2.8, "centre_eV": -5.28, "lower_mark_eV": -9.7, "upper_mark_eV": -1.6}, "H 1s": {"electrons_per_atom": 0.7, "centre_eV": -6.17, "lower_mark_eV": -10.2, "upper_mark_eV": -3.5}, "O 2p": {"electrons_per_atom": 4.6, "centre_eV": -3.41, "lower_mark_eV": -6.7, "upper_mark_eV": -0.9}, "S 3p": {"electrons_per_atom": 3.8, "centre_eV": -3.07, "lower_mark_eV": -6.7, "upper_mark_eV": -0.2}, "Cl 3p": {"electrons_per_atom": 5.1, "centre_eV": -4.1, "lower_mark_eV": -7.4, "upper_mark_eV": -2.4}}, "shares_within_0.3_eV_of_the_valence_band_top_percent": {"C 2p": 51, "S 3p": 40, "O 2p": 5, "H 1s": 2, "the rest": 1}, "shares_within_0.3_eV_of_the_conduction_band_bottom_percent": {"C 2p": 78, "O 2p": 14, "S 3p": 3, "Cl 3p": 1, "H 1s": 1, "the rest": 4}, "shares_of_the_highest_filled_state_percent": {"C 2p": 49, "S 3p": 42, "O 2p": 6, "H 1s": 2, "the rest": 1}, "shares_of_the_lowest_empty_state_percent": {"C 2p": 79, "O 2p": 13, "S 3p": 3, "Cl 3p": 1, "H 1s": 1, "the rest": 4}}, "ground_state": {"method": "r²SCAN+rVV10", "program": "our DFT code", "energy_above_hull_meV_per_atom": 191, "magnetic_order": "none"}, "notes_on_the_results": {"notes": ["What a shell has below the lowest energy that is counted, as in the 2s bands of N, O and F, is left out, so its count can be short. That limit may run through a band here, so the marks and centres of H 1s may depend on it.", "The remaining notes are on the crystal's structure and ground state.", "In our tests on crystals of molecules, so narrow a gap in r²SCAN+rVV10 was typically 25 to 40% narrower than HSE06's, which may itself be too narrow."]}, "run_times": {"this_property": ["Our DFT code, r²SCAN+rVV10 single point with density of states (64 atoms, 80 k-points, 810-point k-mesh for the density of states): 9.8 min on 16 vCPUs (Intel Xeon)."]}}